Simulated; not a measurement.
{"formula": "Y6Ru5Rh", "space_group": "Cmmm", "property": "core-level shift in X-ray photoemission", "of": {"line": "Ru 3d", "reference": "ruthenium, in space group 194"}, "method": {"name": "r²SCAN without spin–orbit coupling, with a core electron lifted to the Fermi level on one atom in a supercell of 72 atoms, and the valence electrons relaxed (ΔSCF). Our own script subtracts the reference crystal's result", "program": "VASP 6.6.1", "known_error": "In our tests on 43 lines of metals it missed the measured shifts by 0.3 eV on average, and Pd's and Pt's in intermetallics were about 0.6 too high."}, "notes": ["The sites of Ru are numbered as the structure lists them, and a value without a site is the mean over its atoms.", "A positive shift is a higher binding energy than the reference's. The initial-state part is from the level's depth in the ground state, and the screening part is positive where the hole is screened less well than in the reference. Satellites, vibrations and surfaces are left out.", "The level's depth is from the crystal's own cell, and the screening part from two runs of the supercell with the same settings, with the hole and without. There the hole's atom is a species of its own, and the others may have softer PAW files.", "The reference was calculated at its measured structure."], "structure": {"cell": {"a": 4.799, "b": 14.394, "c": 6.797}, "sites": [["Y", "4k", 0, 0, 0.2484], ["Y", "8n", 0, 0.3326, 0.2491], ["Ru", "2b", 0.5, 0, 0], ["Ru", "4i", 0, 0.166, 0], ["Ru", "4j", 0, 0.1664, 0.5], ["Rh", "2c", 0.5, 0, 0.5]], "relaxed_in": "r²SCAN", "starting_structure": "a calculated one from the Alexandria database"}, "values": {"binding_energy_from_the_fermi_level_eV": 278.48, "binding_energy_shift_eV": -1.52, "initial_state_part_eV": -1.72, "screening_part_eV": 0.2, "binding_energy_from_the_fermi_level_by_site_eV": {"Ru1": 278.48, "Ru2": 278.49, "Ru3": 278.47}, "binding_energy_shift_by_site_eV": {"Ru1": -1.52, "Ru2": -1.51, "Ru3": -1.53}, "initial_state_part_by_site_eV": {"Ru1": -1.73, "Ru2": -1.73, "Ru3": -1.72}, "screening_part_by_site_eV": {"Ru1": 0.21, "Ru2": 0.21, "Ru3": 0.19}, "counted_from": "the Fermi level", "reference_counted_from": "the Fermi level"}, "ground_state": {"method": "r²SCAN", "program": "our DFT code", "energy_above_hull_meV_per_atom": 21, "magnetic_order": "none"}, "run_times": {"this_property": ["VASP, r²SCAN ground state with its core levels, 2 runs: 35 s (2 atoms, 9,216 k-points) and 7.8 min (12 atoms, 384 k-points) on 16 vCPUs (AMD EPYC).", "VASP, r²SCAN ΔSCF core-level binding energy from a ground state and a core-hole run, 4 runs: from 7.2 min (36 atoms, 4×4×4 k-mesh) to 40 min (72 atoms, 3×3×3 k-mesh) on 16 vCPUs, summing to 1.9 h.", "Together these used 33 vCPU-hours.", "Its runs, timed or not, include those on its reference."]}}